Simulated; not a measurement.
{"formula": "Ba4La4Cu4O9(BO3)3", "space_group": "Pmm2", "property": "band gap", "method": {"name": "HSE06, without phonons or spin–orbit coupling", "program": "dft", "known_error": "In our tests HSE06 left no gap in two magnets that are measured to have one of about 1 eV or more."}, "notes": ["The calculation keeps the crystal's symmetry, so it could miss a gap that needs orbitals or charges to order, or atoms to pair.", "The remaining notes are on the crystal's structure and ground state.", "r²SCAN binds monovalent Cu in oxides too weakly against divalent Cu and the metal, by about 0.1 eV for each Cu atom in our test against measurement. So it makes Cu₂O unstable against CuO and Cu, though the real one is stable.", "Without a U, r²SCAN can turn an insulating oxide or halide with moments into a metal.", "r²SCAN can give a metal moments that are too large, or that the real one lacks, and can choose the wrong order."], "structure": {"cell": {"a": 7.735, "b": 8.058, "c": 7.608}, "sites": [["Ba", "4i", 0.2587, 0.255, 0], ["La", "4i", 0.2474, 0.2349, 0.4813], ["Cu", "1a", 0, 0, 0.2487], ["Cu", "1b", 0, 0.5, 0.286], ["Cu", "1c", 0.5, 0, 0.2611], ["Cu", "1d", 0.5, 0.5, 0.2608], ["B", "1a", 0, 0, 0.7669], ["B", "1b", 0, 0.5, 0.7653], ["B", "1c", 0.5, 0, 0.7609], ["O", "1a", 0, 0, 0.9477], ["O", "1b", 0, 0.5, 0.9469], ["O", "1c", 0.5, 0, 0.9422], ["O", "1d", 0.5, 0.5, 0.9776], ["O", "2e", 0.1554, 0, 0.677], ["O", "2e", 0.2507, 0, 0.2824], ["O", "2f", 0.2483, 0.5, 0.334], ["O", "2g", 0, 0.2489, 0.2773], ["O", "2g", 0, 0.3494, 0.6779], ["O", "2h", 0.5, 0.1524, 0.6738], ["O", "2h", 0.5, 0.2484, 0.2828]], "relaxed_in": "r²SCAN", "starting_structure": "a calculated one from the Alexandria database"}, "values": {"band_gap_eV": 0.0, "sizes_of_the_largest_moments_within_atomic_spheres_μB": {"Cu": 0.53}}, "ground_state": {"method": "r²SCAN", "program": "dft", "energy_above_hull_meV_per_atom": 76, "band_gap_eV": 0.0, "magnetic_order": "ferrimagnetic", "kind_of_order_is_decided_in_this_method": false}, "notes_on_the_results": {"notes": ["Neither spin has a gap at the Fermi level in HSE06."]}, "run_times": {"this_property": ["HSE06 single point with band energies, 2 runs (33 atoms, 36 k-points, bands at 8 k-points, spin-polarised): 2.7 to 2.8 min each on 32 vCPUs.", "PBEsol+U single point, 2 runs (33 atoms, 8 k-points, spin-polarised): 24 to 25 s each on 4 vCPUs (AMD EPYC).", "PBEsol+U search for the lowest filling of the orbitals (33 atoms, 8 k-points, spin-polarised, light settings): 2.9 min on 4 vCPUs (AMD EPYC).", "Together these used 3.2 vCPU-hours."]}}